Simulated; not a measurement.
{"series": "Ions by the loss of Cl from MCl2(OCH2CF3), in the gas", "what_changes": "the central atom, M", "about": "These values are gathered from the members' own records, and the series may have further members that aren't given here. A pair of members is compared in the methods that have both. The methods disagree on it if two put it in opposite orders, each by more than any stated margin, and it's otherwise too close to tell if one is within that margin. Signs are counted likewise. A percentage is null where the mean size is within the margin. Agreement between methods doesn't show that they're right.", "quantities": [{"quantity": "the threshold at 0 K of dissociative attachment, with the electron on what is lost, in eV", "methods_and_checks": ["A threshold is the least energy that an electron has to bring for the parts at rest, with no barrier or resonance calculated, and a negative one means that the step gives out energy. Single points in PySCF, in a triple-zeta basis with diffuse functions (quadruple zeta for CCSD(T)), on ωB97X-D3(BJ) structures, with a shared spin–orbit shift and, unless the value is vertical, zero-point energy. A member may never have been made. Each ion has the lowest form that any start reached. Other isomers weren't searched for, and may lie lower. Thresholds of attachment aren't checked against measurements."], "members": [{"member": "e⁻ + AlCl2(OCH2CF3) → AlCl(OCH2CF3) + Cl⁻", "ωB97M-V": 1.62, "PBE0-D3(BJ)": 1.44, "r²SCAN-D4": 1.48, "B2GP-PLYP-D3(BJ)": 1.51, "CCSD(T)": 1.59}, {"member": "e⁻ + GaCl2(OCH2CF3) → GaCl(OCH2CF3) + Cl⁻", "ωB97M-V": 0.63, "PBE0-D3(BJ)": 0.61, "r²SCAN-D4": 0.6, "B2GP-PLYP-D3(BJ)": 0.68}, {"member": "e⁻ + InCl2(OCH2CF3) → InCl(OCH2CF3) + Cl⁻", "ωB97M-V": 0.2, "PBE0-D3(BJ)": 0.14, "r²SCAN-D4": 0.11, "B2GP-PLYP-D3(BJ)": 0.18}], "agreement": {"margin": 0.05, "all methods": {"on_each_member's_sign": {"agree": 3, "disagree": 0}, "on_each_pair's_order": {"agree": 3, "disagree": 0}}, "PBE0-D3(BJ) against ωB97M-V": {"on_each_member's_sign": {"agree": 3, "disagree": 0}, "on_each_pair's_order": {"agree": 3, "disagree": 0}, "mean_difference": -0.0867, "mean_absolute_difference_as_percent_of_the_mean_size": 10.6, "mean_absolute_difference_in_changes_between_members_as_percent_of_their_mean_size": 11.3}, "r²SCAN-D4 against ωB97M-V": {"on_each_member's_sign": {"agree": 3, "disagree": 0}, "on_each_pair's_order": {"agree": 3, "disagree": 0}, "mean_difference": -0.0867, "mean_absolute_difference_as_percent_of_the_mean_size": 10.6, "mean_absolute_difference_in_changes_between_members_as_percent_of_their_mean_size": 7.7}, "B2GP-PLYP-D3(BJ) against ωB97M-V": {"on_each_member's_sign": {"agree": 3, "disagree": 0}, "on_each_pair's_order": {"agree": 3, "disagree": 0}, "mean_difference": -0.0267, "mean_absolute_difference_as_percent_of_the_mean_size": 7.3, "mean_absolute_difference_in_changes_between_members_as_percent_of_their_mean_size": 11.3}}}, {"quantity": "the threshold at 0 K of dissociative ionisation, in eV", "methods_and_checks": ["A threshold is the least energy that an electron has to bring for the parts at rest, with no barrier or resonance calculated, and a negative one means that the step gives out energy. Single points in PySCF, in a triple-zeta basis with diffuse functions (quadruple zeta for CCSD(T)), on ωB97X-D3(BJ) structures, with a shared spin–orbit shift and, unless the value is vertical, zero-point energy. A member may never have been made. Each ion has the lowest form that any start reached. Other isomers weren't searched for, and may lie lower. The check that follows covers only the members that are marked as within it. On 16 measured thresholds of dissociative ionisation (of halomethanes, three hydrides and three carbonyls), ωB97M-V is off by a mean of 0.25 eV (2.1%), which passes the limit of 3% that was set beforehand, as do its trends."], "members": [{"member": "e⁻ + AlCl2(OCH2CF3) → AlCl(OCH2CF3)⁺ (rearranged) + Cl + 2 e⁻", "note": "AlCl(OCH2CF3)⁺ has 1 stretched or broken C–F bond (3.03 Å) and 1 new Al–F contact at a bonding distance (1.65 Å). So this value isn't comparable with an intact ion's.", "ωB97M-V": 11.72, "PBE0-D3(BJ)": 11.71, "r²SCAN-D4": 11.69, "B2GP-PLYP-D3(BJ)": 11.63, "CCSD(T)": 11.75}, {"member": "e⁻ + GaCl2(OCH2CF3) → GaCl(OCH2CF3)⁺ (rearranged) + Cl + 2 e⁻", "note": "GaCl(OCH2CF3)⁺ has 1 new Ga–F contact at a bonding distance (2.02 Å). So this value isn't comparable with an intact ion's.", "ωB97M-V": 11.77, "PBE0-D3(BJ)": 11.76, "r²SCAN-D4": 11.78, "B2GP-PLYP-D3(BJ)": 11.75}, {"member": "e⁻ + InCl2(OCH2CF3) → InCl(OCH2CF3)⁺ + Cl + 2 e⁻", "ωB97M-V": 11.45, "PBE0-D3(BJ)": 11.39, "r²SCAN-D4": 11.43, "B2GP-PLYP-D3(BJ)": 11.39}], "agreement": {"margin": 0.05, "all methods": {"on_each_member's_sign": {"agree": 3, "disagree": 0}, "on_each_pair's_order": {"agree": 2, "disagree": 0, "too_close_to_tell": 1}}, "PBE0-D3(BJ) against ωB97M-V": {"on_each_member's_sign": {"agree": 3, "disagree": 0}, "on_each_pair's_order": {"agree": 2, "disagree": 0, "too_close_to_tell": 1}, "mean_difference": -0.0267, "mean_absolute_difference_as_percent_of_the_mean_size": 0.2, "mean_absolute_difference_in_changes_between_members_as_percent_of_their_mean_size": 15.6}, "r²SCAN-D4 against ωB97M-V": {"on_each_member's_sign": {"agree": 3, "disagree": 0}, "on_each_pair's_order": {"agree": 2, "disagree": 0, "too_close_to_tell": 1}, "mean_difference": -0.0133, "mean_absolute_difference_as_percent_of_the_mean_size": 0.2, "mean_absolute_difference_in_changes_between_members_as_percent_of_their_mean_size": 12.5}, "B2GP-PLYP-D3(BJ) against ωB97M-V": {"on_each_member's_sign": {"agree": 3, "disagree": 0}, "on_each_pair's_order": {"agree": 2, "disagree": 0, "too_close_to_tell": 1}, "mean_difference": -0.0567, "mean_absolute_difference_as_percent_of_the_mean_size": 0.5, "mean_absolute_difference_in_changes_between_members_as_percent_of_their_mean_size": 21.9}}}, {"quantity": "the threshold at 0 K of dissociative attachment, with the electron on what remains, in eV", "methods_and_checks": ["A threshold is the least energy that an electron has to bring for the parts at rest, with no barrier or resonance calculated, and a negative one means that the step gives out energy. Single points in PySCF, in a triple-zeta basis with diffuse functions (quadruple zeta for CCSD(T)), on ωB97X-D3(BJ) structures, with a shared spin–orbit shift and, unless the value is vertical, zero-point energy. A member may never have been made. Each ion has the lowest form that any start reached. Other isomers weren't searched for, and may lie lower. Thresholds of attachment aren't checked against measurements."], "members": [{"member": "e⁻ + AlCl2(OCH2CF3) → AlCl(OCH2CF3)⁻ + Cl", "ωB97M-V": 2.76, "PBE0-D3(BJ)": 2.72, "r²SCAN-D4": 2.94, "B2GP-PLYP-D3(BJ)": 2.77, "CCSD(T)": 2.75}, {"member": "e⁻ + GaCl2(OCH2CF3) → GaCl(OCH2CF3)⁻ + Cl", "ωB97M-V": 1.03, "PBE0-D3(BJ)": 1.09, "r²SCAN-D4": 1.16, "B2GP-PLYP-D3(BJ)": 1.1}, {"member": "e⁻ + InCl2(OCH2CF3) → InCl(OCH2CF3)⁻ + Cl", "ωB97M-V": 0.41, "PBE0-D3(BJ)": 0.38, "r²SCAN-D4": 0.44, "B2GP-PLYP-D3(BJ)": 0.28}], "agreement": {"margin": 0.05, "all methods": {"on_each_member's_sign": {"agree": 3, "disagree": 0}, "on_each_pair's_order": {"agree": 3, "disagree": 0}}, "PBE0-D3(BJ) against ωB97M-V": {"on_each_member's_sign": {"agree": 3, "disagree": 0}, "on_each_pair's_order": {"agree": 3, "disagree": 0}, "mean_difference": -0.00333, "mean_absolute_difference_as_percent_of_the_mean_size": 3.1, "mean_absolute_difference_in_changes_between_members_as_percent_of_their_mean_size": 4.3}, "r²SCAN-D4 against ωB97M-V": {"on_each_member's_sign": {"agree": 3, "disagree": 0}, "on_each_pair's_order": {"agree": 3, "disagree": 0}, "mean_difference": 0.113, "mean_absolute_difference_as_percent_of_the_mean_size": 8.1, "mean_absolute_difference_in_changes_between_members_as_percent_of_their_mean_size": 6.4}, "B2GP-PLYP-D3(BJ) against ωB97M-V": {"on_each_member's_sign": {"agree": 3, "disagree": 0}, "on_each_pair's_order": {"agree": 3, "disagree": 0}, "mean_difference": -0.0167, "mean_absolute_difference_as_percent_of_the_mean_size": 5.0, "mean_absolute_difference_in_changes_between_members_as_percent_of_their_mean_size": 8.5}}}]}